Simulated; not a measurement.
{"formula": "Na2CaPaF8", "space_group": "I-4m2", "property": "magnetic ground state among collinear orders", "method": {"name": "r²SCAN", "program": "dft", "known_error": "On compounds of Ce, Yb and the actinides in our tests, it told rightly whether a magnet has a net moment or is an antiferromagnet in 29 of 41, and gave moments to 30 of 43 that have no magnetic order. Its competing phases and elements may have used any of our builds. Put on one zero, their energies agreed within 0.13 meV per atom in nine of ten, but about one magnetic run in fifty ended in another state."}, "notes": ["The moments are spins alone, and a site's is that within a sphere whose radius is about 0.4 of its atom's shortest bond.", "The values with spin–orbit coupling rest on a further run, with no atom moved and the spins started along c. All the others leave it out.", "Few compounds of Pa have been made, so a missing competing phase is likelier than usual.", "A partly filled 5f shell has several states in r²SCAN, and a calculation can end in one that is up to 0.1 eV per atom above the lowest, with another gap and another ranking of the magnetic orders.", "The moments on protactinium are the spins alone, without the orbital moment, which opposes the spin and is usually as large or larger. The real moments on protactinium, and their order, may be quite different, or they may vanish.", "r²SCAN puts the filled 5f levels of protactinium too high and the empty ones too low, so the real gap may be much wider than r²SCAN's, as it was by 1.5 to 2 eV in our tests of three dioxides.", "With spin–orbit coupling a gap in r²SCAN is usually too narrow, so it needn't be nearer the real one than the gap without."], "caution": "Some of these results are doubtful; see the notes after them.", "structure": {"cell": {"a": 5.49, "c": 10.919}, "sites": [["Na", "2a", 0, 0, 0], ["Na", "2c", 0, 0.5, 0.25], ["Ca", "2b", 0, 0, 0.5], ["Pa", "2d", 0, 0.5, 0.75], ["F", "16j", 0.2371, 0.2537, 0.6271]], "relaxed_in": "r²SCAN", "starting_structure": "a calculated one from the Open Quantum Materials Database"}, "values": {"magnetic_order": "ferromagnetic", "kind_of_order_is_decided_in_this_method": false, "net_moment_μB_per_formula_unit": 1.0, "magnetisation_T": 0.071, "site_moments_μB": {"Pa": 0.83}, "with_spin_orbit": {"sizes_of_spin_moments_μB": {"Pa": 0.75}, "net_spin_moment_μB_per_formula_unit": 0.92}, "without_it_on_the_same_k_points": {"sizes_of_spin_moments_μB": {"Pa": 0.83}, "net_spin_moment_μB_per_formula_unit": 1.0}, "list_of_orders": [{"order": "spins opposed in none of the Pa–Pa pairs at 5.49 Å and all at 6.70 Å", "energy_meV_per_magnetic_atom": -0.8}, {"order": "spins opposed in all of the Pa–Pa pairs at 5.49 Å and half at 6.70 Å", "energy_meV_per_magnetic_atom": 0.0}, {"order": "spins opposed in half of the Pa–Pa pairs at 5.49 Å and half at 6.70 Å", "energy_meV_per_magnetic_atom": 0.0}, {"order": "parallel spins", "energy_meV_per_magnetic_atom": 0}]}, "ground_state": {"method": "r²SCAN", "program": "dft", "energy_above_hull_meV_per_atom": 15}, "notes_on_the_results": {"notes": ["By their coarse meshes of k-points, the list's energies can be several meV off.", "The lowest orders that were compared lie within 1 meV per magnetic atom of each other, so in this method the crystal would order only below about 10 K, if at all, unless other pairs of spins couple more strongly.", "The magnetic order is undecided, since the lowest states are too close to rank with confidence. One of them has opposed spins and no net moment, and the values are for another.", "This is the lowest state found from five collinear starts. The list's distances and energies, per Pa, are from rougher runs with fewer k-points, on the structure relaxed from parallel spins. With the full k-points, and relaxed only where that promised a gain, the best other state lies within 0.1 meV per Pa of it. In the rougher runs, an opposed order at 0.0 meV per Pa has a gap in r²SCAN that is 0.05 eV wider than parallel spins'. The list leaves out the state without moments, which lies at +635.", "A run with spin–orbit coupling can settle in several states, so it was started both afresh and from the saved density of a run without the coupling. The start from the density gives the values with the coupling, since it ended 165 meV per Pa atom below the fresh start, which had no gap, or one under 0.05 eV. These starts can't rule out a still lower state. Each run that read the density was on the DFT code, and its time includes a repeat of the run that saved it."]}}